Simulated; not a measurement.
{"formula": "Rb2OsI2Br4", "space_group": "Fmmm", "property": "relaxed structure and formation energy", "method": {"name": "r²SCAN+rVV10", "program": "dft"}, "notes": ["A learned potential took the relaxation's first steps, and DFT finished it. No distortion of lower symmetry was looked for, except any that an order of spins or orbitals brings, so the crystal may be unstable against one.", "The values with spin–orbit coupling rest on a further run, with no atom moved and the spins started along c. All the others leave it out.", "The hull is built from a list of measured and predicted phases of these elements, in the same method. Most of those were relaxed by a learned potential and then loosely by DFT, which in a few left the potential's cell as it was.", "In our tests the cohesive energies of 22 transition metals missed by 0.4 eV per atom on average, and a compound carries its elements' errors in proportion.", "A label such as Br1 counts that element's sites, in the structure's order.", "The formation energy is relative to bcc Rb, hcp Os, solid I₂ and solid Br₂.", "Our list of phases has no other structure of this formula, so none was compared.", "Its gap is called direct or indirect in the zone of the magnetic cell, which is twice as large as the crystal's primitive cell and folds its bands.", "Without a U, the gap in r²SCAN+rVV10 of a compound with moments on an open d shell can be several times too narrow.", "The magnetic orders were compared without spin–orbit coupling, which is strong on Os, and can change which is lowest.", "r²SCAN+rVV10 can choose the wrong magnetic order, or give one to a crystal that really has none."], "caution": "Some of these results are doubtful; see the notes after them.", "values": {"formation_energy_eV_per_atom": -0.963, "energy_above_hull_meV_per_atom": 30, "cohesive_energy_eV_per_atom": 3.08, "band_gap_eV": 0.24, "gap_is_direct": false, "least_direct_gap_eV": 0.34, "density_g_per_cm3": 5.1, "volume_Å3_per_atom": 33.79, "magnetic_order": "antiferromagnetic", "kind_of_order_is_decided_in_this_method": true, "net_moment_μB_per_formula_unit": 0.0, "formation_energy_with_spin_orbit_eV_per_atom": -0.966, "band_gap_with_spin_orbit_eV": 0.32, "dimensions_of_bonding": 3, "is_polar": false, "nearest_neighbours_Å": {"Os–Br": 2.46, "Os–I": 2.7, "Rb–Br": 3.73}, "neighbours": {"Rb": "8 Br (4 at 3.73 and 4 at 3.87 Å) and 4 I at 3.74 Å [RbBr₈I₄ cuboctahedron]", "Os": "4 Br (2 at 2.46 and 2 at 2.52 Å) and 2 I at 2.70 Å [OsBr₄I₂ octahedron]", "I": "1 Os at 2.70 Å and 4 Rb at 3.74 Å", "Br1": "1 Os at 2.46 Å and 4 Rb at 3.87 Å", "Br2": "1 Os at 2.52 Å and 4 Rb at 3.73 Å"}, "lowest_mixture_of_other_formulas": [{"formula": "Rb2OsBr6", "space_group": "Fm-3m", "share_of_atoms": 0.667, "formation_energy_eV_per_atom": -1.087, "structure_is_by_analogy": true}, {"formula": "RbI3", "space_group": "Pnma", "share_of_atoms": 0.296, "formation_energy_eV_per_atom": -0.905, "structure_is_from": "the Materials Project"}, {"formula": "Os", "share_of_atoms": 0.037}], "energy_above_that_mixture_meV_per_atom": 30}, "structure": {"cell": {"a": 10.156, "b": 10.909, "c": 10.98}, "sites": [["Rb", "8f", 0.25, 0.25, 0.25], ["Os", "4a", 0, 0, 0], ["I", "8h", 0, 0.2476, 0], ["Br", "8g", 0.2426, 0, 0], ["Br", "8i", 0, 0, 0.2296]], "relaxed_in": "r²SCAN+rVV10", "before_relaxation": {"source": "a calculated one from the Alexandria database", "space_group": "I4/mmm", "cell": {"a": 7.792, "c": 10.926}, "sites": [["Rb", "4d", 0, 0.5, 0.25], ["Os", "2a", 0, 0, 0], ["I", "4e", 0, 0, 0.2479], ["Br", "8h", 0.2281, 0.2281, 0]]}}, "notes_on_the_results": {"notes": ["The crystal's relaxation began in space group I4/mmm with 9 atoms in the primitive cell, and didn't keep that symmetry.", "Against the structure on which the magnetic orders were first compared, the lowest one's relaxation strains the crystal by up to 4.6% and shifts atoms by up to 0.09 Å.", "Spin–orbit coupling changes the gap by at most a third, and on average narrows the direct gaps by under a third of the least one, so the bands are taken not to be inverted by it.", "By the formula's charges, its Os has four 5d electrons, and in an octahedron spin–orbit coupling usually leaves such an ion with no moment (J = 0). So the real crystal may well have no moments on Os, and no order of them. In our tests K₂OsBr₆ and Ba₂YIrO₆ kept their moments even with the coupling, though both are really non-magnetic (Warzanowski et al., doi:10.1103/PhysRevB.108.125120, 2023; and Hammerath et al., arXiv:1707.06027, 2017)."], "on_the_method": {"known_error": "On compounds with a large volume per atom in our tests, it missed measured formation enthalpies by 0.06 eV per atom and volumes by 1.7% on average. Its competing phases and elements may have used any of our builds. Put on one zero, their energies agreed within 0.13 meV per atom in nine of ten, but about one magnetic run in fifty ended in another state."}}, "run_times": {"relaxation_and_ground_state": ["The learned potential PET-MAD, first guess at the structure, which DFT may not use (9 atoms): 11 s on 4 vCPUs (Intel Xeon).", "r²SCAN+rVV10 single point, 7 runs: from 11 s (9 atoms, 75 k-points, light settings) to 42 s (18 atoms, 32 k-points, spin-polarised, light settings) on 4 vCPUs (Intel Xeon), summing to 2.6 min.", "r²SCAN+rVV10 single point, 7 runs (spin-polarised): from 10 s (18 atoms, 32 k-points, light settings) to 55 s (18 atoms, 150 k-points) on 16 vCPUs (Intel Xeon), summing to 2.9 min.", "r²SCAN+rVV10 relaxation, 5 runs (spin-polarised): from 21 s (9 atoms, 5×5×5 k-mesh, 8 steps) to 61 s (18 atoms, 72 k-points, 5 steps) on 16 vCPUs (Intel Xeon), summing to 3.2 min.", "r²SCAN+rVV10 single point with band energies, 4 runs (18 atoms, spin-polarised): from 20 s (32 k-points, bands at 12 k-points) to 73 s (64 k-points, bands at 35 k-points) on 16 vCPUs (Intel Xeon), summing to 2.8 min.", "r²SCAN+rVV10+SOC single point with band energies, 2 runs (18 atoms, 32 k-points): 1.7 min (with a search for the band edges over many further k-points) and 1.9 min (bands at 12 k-points) on 16 vCPUs (Intel Xeon).", "Together these used 3.5 vCPU-hours."]}}